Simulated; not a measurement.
{"formula": "CsGeBr3", "space_group": "R3m", "property": "an insulator's quasiparticle gap, as photoemission measures it", "method": {"name": "G₀W₀, starting from the crystal as relaxed in r²SCAN+rVV10", "program": "dft", "settings": {"start": "PBE"}, "as_run": ["G₀W₀ from PBE, by the DFT code, on the structure that r²SCAN+rVV10 relaxed in the DFT code, with the screening's full dependence on frequency and without spin–orbit coupling or phonons."], "by_quantity": ["band gap, least direct gap: G₀W₀ from PBE"], "in_general": "One step of many-body perturbation theory corrects a starting functional's band edges for screened exchange and correlation. Excitons, phonons and spin–orbit coupling, which usually lower absorption edges, are left out. Started from r²SCAN it averaged 0.1 eV above 24 simple solids' measured gaps, and started from HSE06 0.3, scattering by 0.2. From r²SCAN, shallow filled d levels left gaps too narrow, by 1.4 eV in CuCl and 0.5 in ZnO, probably partly because our basis is incomplete. The DFT code calculates the quasiparticle levels. Our own scripts extrapolate them in plane waves and k-points, interpolate the corrections onto the crystal's denser bands, and for heavy atoms may estimate spin–orbit coupling from its effect in r²SCAN.", "caveats": ["One step of GW depends on its start. From PBE it usually leaves gaps too narrow, most with shallow filled d levels, or where it more than doubles PBE's gap."]}, "notes": ["G₀W₀ from PBE, by the DFT code, on the structure that r²SCAN+rVV10 relaxed in the DFT code, with the screening's full dependence on frequency and without spin–orbit coupling or phonons."], "structure": {"cell": {"a": 7.827, "c": 9.849}, "sites": [["Cs", "3a", 0, 0, 0], ["Ge", "3a", 0, 0, 0.4767], ["Br", "9b", 0.1606, 0.8394, 0.3423]], "relaxed_in": "r²SCAN+rVV10", "starting_structure": "a calculated one from the Materials Project"}, "values": {"band_gap_by_G₀W₀_from_PBE_in_eV": 2.0, "least_direct_gap_by_G₀W₀_from_PBE_in_eV": 2.0, "excess_of_the_least_direct_gap_over_the_band_gap_by_G₀W₀_from_PBE_in_eV": 0}, "notes_on_the_results": {"notes": ["Band gap by G₀W₀: 2.00 eV, direct, at the zone-boundary point k = (0, 0, 1.5). Here k is in the reciprocal axes of the conventional cell.", "In PBE, G₀W₀'s two edge states lie 0.98 eV apart. With bare exact exchange in place of PBE's exchange and correlation they would lie 5.6 eV apart, so screening takes back 3.6 eV. The quasiparticles' weights Z are 0.76 at the top and 0.77 at the bottom.", "Convergence: 216 k-points, with the screening and the empty bands cut off at 100 eV, give an unconverged 1.78 eV. Extrapolating the mesh, from 80 and 216 points, changes that by −0.02 eV. Extrapolating the basis, by runs with harder PAW files and cutoffs of up to 260 eV on a coarser mesh, and by a remainder that is fitted to higher cutoffs in small cells, changes it by +0.23 eV. The numerical error is about ±0.06 eV, mostly from the basis.", "Spin–orbit coupling narrows r²SCAN's gap by 0.05 eV."], "on_the_method": {"caveats": ["The numerical error is about ±0.06 eV, mostly from the basis."], "uncertainty_of_the_calculation": {"band gap": "0.06 eV"}}}, "run_times": {"this_calculation": ["G₀W₀@PBE quasiparticle energies with their ground state, 6 runs (5 atoms): from 5 s (2 k-points, 418 bands, 100 eV screening cutoff) to 5.4 min (2 k-points, 1,695 bands, 260 eV screening cutoff) on 4 vCPUs (AMD EPYC), summing to 12 min.", "G₀W₀@PBE quasiparticle energies with their ground state (5 atoms, 6×6×6 k-mesh, 418 bands, 100 eV screening cutoff): 16 min on 16 vCPUs (AMD EPYC).", "r²SCAN+rVV10 single point with band energies (5 atoms, 54 k-points, bands at 36 k-points): 6 s on 4 vCPUs (AMD EPYC).", "r²SCAN single point, 2 runs (5 atoms): 3 s (54 k-points) and 6 s (256 k-points) on 4 vCPUs (AMD EPYC).", "r²SCAN single point with band energies, 3 runs (5 atoms, 54 k-points): from 5 s (bands at 1 k-point) to 12 s (bands at 69 k-points) on 4 vCPUs (AMD EPYC), summing to 24 s.", "r²SCAN+SOC single point with band energies (5 atoms, 54 k-points, with a search for the band edges over many further k-points): 7 s on 16 vCPUs (AMD EPYC).", "Together these used 5.1 vCPU-hours."]}}